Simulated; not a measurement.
{"formula": "La2MgMnO6", "space_group": "R-3", "property": "relaxed structure and formation energy", "method": {"name": "r²SCAN+U (U = 1.7 eV on Mn)", "program": "dft", "known_error": "On oxides and halides with a U in our tests, it missed measured formation enthalpies by 0.03 eV per atom and volumes by 1% on average. Its competing phases and elements may have used any of our builds. Put on one zero, their energies agreed within 0.13 meV per atom in nine of ten, but about one magnetic run in fifty ended in another state."}, "notes": ["A learned potential took the relaxation's first steps, and DFT finished it. No distortion of lower symmetry was looked for, except any that an order of spins or orbitals brings, so the crystal may be unstable against one.", "The hull is built from a list of measured and predicted phases of these elements, in the same method. Most of those were relaxed by a learned potential and then loosely by DFT, which in a few left the potential's cell as it was.", "The energies of the metals with a U, and of O₂, F₂ and Cl₂, each have a shift that is fitted to measured formation enthalpies.", "Through its 9 O, La shares faces with 1 Mg and 1 Mn, edges with 6 La, 3 Mg and 3 Mn, and corners with 6 La. Through its 6 O, Mg shares faces with 2 La, edges with 6 La, and corners with 6 Mn. Through its 6 O, Mn shares faces with 2 La, edges with 6 La, and corners with 6 Mg.", "The formation energy is relative to double hcp La, hcp Mg, Mn's fitted energy and O₂'s fitted energy.", "Our list of phases has no other structure of this formula, so none was compared.", "Its gap is called direct or indirect in the zone of the magnetic cell, which is twice as large as the crystal's primitive cell and folds its bands.", "In our tests on oxides, the gap in r²SCAN with a U missed measured ones by 0.5 eV on average, and was about as often too wide as too narrow.", "r²SCAN+U can choose the wrong magnetic order, or give one to a crystal that really has none."], "values": {"formation_energy_eV_per_atom": -3.203, "energy_above_hull_meV_per_atom": 0, "band_gap_eV": 2.94, "gap_is_direct": false, "least_direct_gap_eV": 3.07, "density_g_per_cm3": 6.45, "volume_Å3_per_atom": 11.67, "magnetic_order": "antiferromagnetic", "kind_of_order_is_decided_in_this_method": true, "net_moment_μB_per_formula_unit": 0.0, "dimensions_of_bonding": 3, "is_polar": false, "nearest_neighbours_Å": {"Mn–O": 1.9, "Mg–O": 2.04, "La–O": 2.44}, "neighbours": {"La": "9 O (3 at 2.44, 3 at 2.73 and 3 at 2.77 Å) [3 more O at 3.08 Å]", "Mg": "6 O at 2.04 Å [MgO₆ octahedron]", "Mn": "6 O at 1.90 Å [MnO₆ octahedron]", "O": "1 Mn at 1.90 Å, 1 Mg at 2.04 Å and 3 La (1 at 2.44, 1 at 2.73 and 1 at 2.77 Å)"}, "shortest_distances_of_other_pairs_Å": {"La–Mn": 3.31, "La–Mg": 3.33, "La–La": 3.87, "Mg–Mn": 3.88}, "lowest_mixture_of_other_formulas": [{"formula": "La2MnO5", "space_group": "P2_1/c", "share_of_atoms": 0.8, "formation_energy_eV_per_atom": -3.147, "structure_is_by_analogy": true}, {"formula": "MgO", "space_group": "Fm-3m", "share_of_atoms": 0.2, "formation_energy_eV_per_atom": -3.047, "structure_is_from": "the Materials Project"}], "energy_above_that_mixture_meV_per_atom": -76}, "structure": {"cell": {"a": 5.517, "c": 13.282}, "sites": [["La", "6c", 0, 0, 0.2505], ["Mg", "3a", 0, 0, 0], ["Mn", "3b", 0, 0, 0.5], ["O", "18f", 0.0138, 0.4483, 0.2479]], "relaxed_in": "r²SCAN+U (U = 1.7 eV on Mn)", "before_relaxation": {"source": "a calculated one from the Materials Project", "space_group": "R-3", "cell": {"a": 5.584, "c": 13.386}, "sites": [["La", "6c", 0, 0, 0.2509], ["Mg", "3a", 0, 0, 0], ["Mn", "3b", 0, 0, 0.5], ["O", "18f", 0.0138, 0.4397, 0.2484]]}}, "notes_on_the_results": {"notes": ["The relaxed crystal is itself among the listed phases, one from the Materials Project, and the Materials Project or the COD lists a sample in its space group.", "Occupations of the d shells' natural orbitals, out of 1 for each spin, with U = 1.7 eV on Mn: Mn, majority 0.99 × 3, 0.47 × 2 and minority 0.33 × 2, 0.13 × 3."]}, "run_times": {"relaxation_and_ground_state": ["r²SCAN+U single point, 7 runs (spin-polarised): from 5 s (10 atoms, 80 k-points) to 27 s (10 atoms, 400 k-points) on 4 vCPUs, summing to 89 s.", "r²SCAN+U single point, 3 runs (20 atoms, spin-polarised): from 7 s (48 k-points, light settings) to 17 s (200 k-points) on 16 vCPUs (AMD EPYC), summing to 31 s.", "r²SCAN+U relaxation (10 atoms, 80 k-points, spin-polarised, 6 steps): 9 s on 4 vCPUs (AMD EPYC 9R45).", "r²SCAN+U single point (10 atoms, 80 k-points, light settings): 4 s on 4 vCPUs (AMD EPYC).", "r²SCAN+U single point with band energies (20 atoms, 200 k-points, bands at 154 k-points, spin-polarised): 4 s on one H100 GPU.", "r²SCAN+U single point with band energies, 2 runs (20 atoms, 200 k-points, spin-polarised): 62 s (bands at 15 k-points) and 70 s (bands at 52 k-points) on 4 vCPUs (AMD EPYC 9R45).", "Together these used 24 vCPU-minutes and 4 s of an H100."]}}